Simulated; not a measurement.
{"formula": "AgGa2AsSe2", "space_group": "I-4m2", "property": "point defect", "of": {"defect": "Ag vacancy"}, "method": {"name": "HSE06 supercell at one k-point, with the atoms held where r²SCAN+rVV10 left them after a search in PBEsol, and corrected for its size", "program": "VASP 6.6.1, with our DFT code for the band gap and the permittivities, and pydefect 0.10.1 for the correction", "known_error": "This sort of defect wasn't checked systematically, but donors' levels deeper than 0.1 eV were 0.3 eV from measured ones on average, and anion vacancies' 0.5 eV."}, "notes": ["The remaining notes are on the crystal's structure and ground state.", "r²SCAN+rVV10 puts Cu's and Ag's filled d levels too high, so such a compound's gap is typically 0.6 to 1.1 eV too narrow, and can close."], "caution": "Some of these results are doubtful; see the notes after them.", "structure": {"cell": {"a": 3.963, "c": 18.236}, "sites": [["Ag", "2a", 0, 0, 0], ["Ga", "4e", 0, 0, 0.3273], ["As", "2c", 0, 0.5, 0.25], ["Se", "4f", 0, 0.5, 0.5946]], "relaxed_in": "r²SCAN+rVV10", "starting_structure": "a calculated one, made by putting other elements into a structure from the Materials Project or the Crystallography Open Database and relaxing it with the learned potential PET-OMat"}, "values": {"host_band_gap_eV": 0.92, "further_charges_may_be_stable": true}, "ground_state": {"method": "r²SCAN+rVV10", "program": "our DFT code", "energy_above_hull_meV_per_atom": 24, "magnetic_order": "none"}, "notes_on_the_results": {"notes": ["Charges from +1 to −1 were calculated, in a supercell of 54 atoms whose images lie 11.9 Å apart. There, at one mean-value k-point, away from Γ, VASP relaxed six defect structures with PBEsol, and then, with r²SCAN+rVV10, the best at each charge that the defect held. A relaxation stops, often at its first step in the second functional, once it is predicted to gain under 4 meV more in the first or 8 meV in the second, and that gain is counted. One that runs out of steps may have up to 50 meV left. The size correction (after Kumagai and Oba) uses a static permittivity of 9.8 to 11.4 by axis, from our DFT code's perturbation theory with r²SCAN. That functional gives this crystal a direct gap of only 0.40 eV, so the permittivity is a rough one, from a coarse k-mesh that avoids the points of high symmetry.", "VASP then ran HSE06 on two of the defect's structures and on the perfect cell, with the atoms held. Those are the states that were stable in r²SCAN or might become so, and the hybrid hasn't tested any other charge. The valence-band top is the perfect cell's highest level, moved by r²SCAN's step from its k-point to the true top, and the gap of 0.9 eV is HSE06's by our DFT code.", "As the Fermi level rises through the gap, the defect's charge goes from 0 to −1. (0/−1) isn't settled: at a charge of 0, the search for a trapped hole found only one that has at most a quarter of its orbital on any one atom, and whose depth this method can't give. It isn't known whether the defect can turn positive.", "Counting from the valence-band top, the study from r²SCAN+rVV10's energies, in the same gap, has (0/−1) not settled.", "At a charge of −1, its 4 nearest Se (at first 2.63 Å away) move about 0.2 Å inwards.", "In HSE06 some of the charge is in a band at a charge of 0, so that state is left out.", "These further numbers aren't settled. A state at a charge of 0 isn't counted, since some of the charge is in a band. If it is counted, then by HSE06's own states, at 0 and −1, (0/−1) lies 0.02 eV above the valence-band top. The energy of a hole in a wide orbital depends on the cell. At its one k-point, the perfect crystal's highest filled level lies 0.28 eV below the valence-band top, and the hole gains up to 0.10 eV by exchange with itself."]}, "run_times": {"this_property": ["Our DFT code, r²SCAN single point, 2 runs (6 atoms): 11 s (256 k-points) and 16 s (64 k-points) on 4 vCPUs.", "Our DFT code, r²SCAN single point with band energies, 4 runs (6 atoms): from 9 s (243 k-points, bands at 3 k-points) to 15 s (243 k-points, bands at 87 k-points) on 4 vCPUs, summing to 43 s.", "Our DFT code, HSE06 single point, 2 runs (6 atoms, 147 k-points): 32 to 40 s each on 16 vCPUs (AMD EPYC).", "Our DFT code, r²SCAN DFPT permittivity and Born charges with their ground state (6 atoms, 64 k-points): 4.3 min on 4 vCPUs (AMD EPYC).", "Our DFT code, r²SCAN DFPT Γ-point phonons with their ground state (6 atoms, 64 k-points): 12 min on 4 vCPUs (AMD EPYC).", "pydefect, finite-size charge corrections, 10 runs: 2 to 3 s each on 4 vCPUs (AMD EPYC), summing to 29 s.", "Its runs, timed or not, include those on the perfect crystal, and the semilocal search for the defect's structures."]}}